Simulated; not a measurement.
{"formula": "Sr4Al6MoO16", "space_group": "I-4m2", "property": "piezoelectric response", "method": {"name": "r²SCAN, from the Berry phases and stresses of strained cells, the Born charges and the vibrations at Γ, at 0 K", "program": "dft", "known_error": "In our tests of r²SCAN on three crystals like wurtzite, d₃₃ was 2 to 20% from the measured one, and a soft crystal's coefficients, or those whose electrons' and atoms' parts largely cancel, can be much further off."}, "notes": ["The remaining notes are on the crystal's structure and ground state.", "In a wide-gap oxide of Ti, V, Nb, Ta, Mo or W, the gap in r²SCAN is typically 0 to 15% below the measured edge of absorption, by our tests."], "values": {"largest_longitudinal_e_C_per_m2": null, "largest_longitudinal_d_pC_per_N": null, "largest_shear_d_pC_per_N": null, "size_of_hydrostatic_d_pC_per_N": null, "largest_longitudinal_g_mV_m_per_N": null, "largest_thickness_coupling_k2_percent": null, "largest_shear_thickness_coupling_k2_percent": null, "largest_clamped_film_e31f_C_per_m2": null, "largest_harvesting_figure_GPa": null, "e_C_per_m2": null, "d_pC_per_N": null}, "structure": {"cell": {"a": 9.409, "c": 9.595}, "sites": [["Sr", "8g", 0.2416, 0.2416, 0], ["Al", "2a", 0, 0, 0], ["Al", "2b", 0, 0, 0.5], ["Al", "8i", 0.2481, 0, 0.254], ["Mo", "2c", 0, 0.5, 0.25], ["O", "8h", 0.3388, 0.8388, 0.25], ["O", "8i", 0.1536, 0, 0.0988], ["O", "8i", 0.1641, 0, 0.4155], ["O", "8i", 0.347, 0, 0.858]], "relaxed_in": "r²SCAN", "starting_structure": "a calculated one from the Materials Project"}, "ground_state": {"method": "r²SCAN", "program": "dft", "energy_above_hull_meV_per_atom": 9, "magnetic_order": "none"}, "notes_on_the_results": {"notes": ["No reliable coefficients were found. A vibration at Γ is imaginary, at 43i cm⁻¹, so in r²SCAN the crystal would distort, unless zero-point motion or heat holds it. The response to a strain is given only at a minimum. That vibration's kinetic energy is 53% O and 47% Sr. Moving the atoms along the vibration at 43i cm⁻¹ would lower the space group to I-4."]}, "run_times": {"this_property": ["r²SCAN DFPT Γ-point phonons, permittivity and Born charges with their ground state (27 atoms, 3×3×3 k-mesh, further k-points of its own for the field's response): 11 min on 4 vCPUs (AMD EPYC 7R32)."]}}